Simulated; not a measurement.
{"formula": "PbYb2S4", "space_group": "Pnma", "property": "magnetic ground state among collinear orders", "method": {"name": "r²SCAN+rVV10", "program": "dft", "known_error": "On compounds of Ce, Yb and the actinides in our tests, it told rightly whether a magnet has a net moment or is an antiferromagnet in 29 of 41, and gave moments to 30 of 43 that have no magnetic order. Its competing phases and elements may have used any of our builds. Put on one zero, their energies agreed within 0.13 meV per atom in nine of ten, but about one magnetic run in fifty ended in another state."}, "notes": ["The moments are spins alone, and a site's is that within a sphere whose radius is about 0.4 of its atom's shortest bond.", "A label such as Yb1 counts that element's sites, in the structure's order.", "The values with spin–orbit coupling rest on a further run, with no atom moved and the spins started along c. All the others leave it out.", "r²SCAN binds trivalent Yb too weakly, by about 0.6 eV for each Yb atom beyond its usual error, and divalent YbCl₂ by 0.4, in our tests against measurement. It also puts Yb's filled 4f levels too high, which narrows the gap of a compound of divalent Yb or closes it.", "r²SCAN+rVV10 can give a metal moments that are too large, or that the real one lacks, and can choose the wrong order."], "caution": "Some of these results are doubtful; see the notes after them.", "structure": {"cell": {"a": 11.668, "b": 4.196, "c": 13.86}, "sites": [["Pb", "4c", 0.2464, 0.25, 0.1426], ["Yb", "4c", 0.0459, 0.25, 0.8863], ["Yb", "4c", 0.155, 0.25, 0.3847], ["S", "4c", 0.0066, 0.25, 0.5316], ["S", "4c", 0.0306, 0.25, 0.2179], ["S", "4c", 0.2425, 0.25, 0.7906], ["S", "4c", 0.3518, 0.25, 0.5004]], "relaxed_in": "r²SCAN+rVV10", "starting_structure": "a calculated one from the Materials Project"}, "values": {"magnetic_order": "ferromagnetic", "kind_of_order_is_decided_in_this_method": false, "net_moment_μB_per_formula_unit": 0.81, "magnetisation_T": 0.056, "site_moments_μB": {"Yb1": 0.45, "Yb2": 0.35}, "spin_polarisation_at_fermi_level_percent": -98, "with_spin_orbit": {"sizes_of_spin_moments_μB": {"Yb": 0.31}, "net_spin_moment_μB_per_formula_unit": 0.63}, "without_it_on_the_same_k_points": {"sizes_of_spin_moments_μB": {"Yb": 0.42}, "net_spin_moment_μB_per_formula_unit": 0.87}, "list_of_orders": [{"order": "spins opposed in none of the Yb1–Yb1 pairs at 3.93 Å, half of the Yb1–Yb2 pairs at 4.07 Å, none of the Yb2–Yb2 pairs at 5.28 Å, half of the Yb1–Yb2 pairs at 5.56 Å and all of the Yb2–Yb2 pairs at 6.95 Å", "energy_meV_per_magnetic_atom": -0.4}, {"order": "spins opposed in none of the Yb1–Yb1 pairs at 3.93 Å, all of the Yb1–Yb2 pairs at 4.07 Å, none of the Yb2–Yb2 pairs at 5.28 Å, all of the Yb1–Yb2 pairs at 5.56 Å and all of the Yb2–Yb2 pairs at 6.95 Å", "energy_meV_per_magnetic_atom": -0.1}, {"order": "parallel spins", "energy_meV_per_magnetic_atom": 0}]}, "ground_state": {"method": "r²SCAN+rVV10", "program": "dft", "energy_above_hull_meV_per_atom": 93}, "notes_on_the_results": {"notes": ["By their coarse meshes of k-points, the list's energies can be several meV off.", "The polarisation is averaged over about 0.1 eV, and is negative since it favours the minority spin.", "Another structure of this formula, one from the Materials Project in space group Pnma too but with its atoms arranged differently, lies 46 meV per atom below the crystal.", "The magnetic order is undecided, since the lowest states are too close to rank with confidence. One of them has a net moment of 0.5 μB per formula unit, and the values are for another. The pairs that S bridges at over 140° are Yb–S–Yb at 5.56 Å (180°).", "This is the lowest state found from 60 collinear starts. The list's distances and energies, per Yb, are from rougher runs with fewer k-points, on the structure relaxed from parallel spins. With the two compared states relaxed and with the full k-points, the best other state lies 0.6 meV per Yb higher. The list leaves out further states, from +0.2 up.", "With an open 4f shell on Yb, the crystal may really have a gap: in our tests r²SCAN left none in NaYbS₂, to which HSE06 gave 2.2 eV."]}}